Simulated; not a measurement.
{"formula": "Ca2AgAl", "space_group": "P4/mmm", "property": "electric field gradients and quadrupole couplings", "method": {"name": "r²SCAN", "program": "dft", "known_error": "In our tests on 74 crystals, 83 quadrupole couplings of various elements lay typically 10% from the measured ones, and within 25% four times in five, though small ones can be far off."}, "notes": ["The gradients are for atoms at rest. Vzz is the tensor's principal value of largest size. A coupling is the size of eQVzz/h, for the isotope's tabulated quadrupole moment Q (Stone, IAEA, INDC(NDS)-0833, 2021)."], "caution": "Some of these results are doubtful; see the notes after them.", "structure": {"cell": {"a": 3.581, "c": 7.916}, "sites": [["Ca", "2g", 0, 0, 0.2436], ["Ag", "1c", 0.5, 0.5, 0], ["Al", "1d", 0.5, 0.5, 0.5]], "relaxed_in": "r²SCAN", "starting_structure": "a calculated one from the Alexandria database"}, "values": {"sites": {"Ca": {"Vzz_1e21_V_per_m2": -0.51, "asymmetry": 0.0, "isotope": "43Ca", "quadrupole_coupling_size_MHz": 0.504, "highest_NQR_line_MHz": 0.108}, "Ag": {"Vzz_1e21_V_per_m2": -1.18, "asymmetry": 0.0}, "Al": {"Vzz_1e21_V_per_m2": -1.67, "asymmetry": 0.0, "Vzz_axis": "along c", "isotope": "27Al", "quadrupole_coupling_size_MHz": 5.92, "highest_NQR_line_MHz": 1.77}}}, "ground_state": {"method": "r²SCAN", "program": "dft", "energy_above_hull_meV_per_atom": 70, "magnetic_order": "none"}, "notes_on_the_results": {"notes": ["By Löwdin's projections, Al's p orbital along the axis of Vzz holds 1.01 electrons, and the two across it 0.74 each on average. These counts move charge from anions to cations, so they compare only between sites with like neighbours, and to about 0.03 electron. In our tests such counts followed large changes of a gradient, but not always those of about 10%.", "At Ca and Ag, a coarser mesh of k-points may change the gradient by up to a quarter, or by 0.04 × 10²¹ V/m² where it is small."]}, "run_times": {"this_property": ["r²SCAN single point with electric field gradients (4 atoms, 9,680 k-points): 10 s on 16 vCPUs (Intel Xeon).", "r²SCAN single point with electric field gradients (4 atoms, 3,888 k-points): 30 s on 4 vCPUs (Intel Xeon).", "r²SCAN single point (4 atoms, 1,944 k-points): 31 s on 4 vCPUs (Intel Xeon).", "Together these used 6.7 vCPU-minutes."]}}